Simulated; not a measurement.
{"material": "amorphous Si₆₂B₃₈ oxynitride with 54% N", "family": "silicate glasses and oxynitrides", "design": {"base": "B", "second": "Si", "second_percent": 62, "third": null, "third_percent": 0, "fourth": null, "fourth_percent": 0, "nitrogen": 54}, "nominal_atomic_percent": {"B": 15.67, "N": 31.73, "O": 27.03, "Si": 25.56}, "method": "One cell of this glass, which learned potentials quenched from the melt and DFT then relaxed. One cell's values scatter about the glass's. Springs kept the hot anions from pairing. So fast a quench leaves more disorder than a real glass has, and the composition may really crystallise or unmix. VASP then calculated the cells in r²SCAN+rVV10 at one k-point, without spin. A cell counts as relaxed if no force is over 0.15 eV/Å. A learned potential proposes how the ions follow a strain or a field, and directions in which it slides are pinned. That can leave one cell's modulus a fifth too high. The moduli are Voigt's averages, an upper bound. Neighbours are counted within 1.32 times the cation's usual distance to its three nearest anions, and their means are over the cations. The mean bond length averages each kind of bond's median. The formation energy is from the elements' crystals and molecules, whose runs had their own cutoff and k-meshes, with no correction. The electrons' responses are plain r²SCAN's. The spectrum is of independent electrons on a finer mesh, with the empty bands raised by HSE06's shift. Tauc's line is fitted where α is 30,000 to 200,000 per cm, and no gap is given where it ends well below the cells' lowest transitions. The index is at 633 nm, from ε∞ in a finite field, with that spectrum's dispersion.", "check_against_measurements": {"summary": "Against measurements on dense films and bulk glasses of oxides and oxynitrides, this method's mean error, and its root-mean-square error in a change, were: density 1% low and 5% (45 cases); Young's modulus 18% low and 21% (29 cases); index 1% high and 3% (34 cases); dielectric constant κ 3% low and 37% (76 cases); Tauc gap 13% low and 23% (31 cases, and 1 with no value). Over amorphous materials of all sorts, they were 1% high and 2% for 50 bond lengths, and 1% high and 13% for 53 coordination numbers. No formation energy or thermal conductivity was compared.", "properties": {"density": {"bar": "met", "least_change_taken_as_resolved": "12%"}, "Young's modulus": {"bar": "missed, with an error in a change of 21% (23% among films), against a bar of 11% and 64% for predicting no change", "least_change_taken_as_resolved": "26%"}, "refractive index": {"bar": "missed, with an error in a change of 4.1% among films, against a bar of 3.5% and 19% for predicting no change", "least_change_taken_as_resolved": "7%"}, "dielectric constant κ": {"bar": "missed, with an error in a change of 37% (45% among films), against a bar of 15% and 90% for predicting no change", "least_change_taken_as_resolved": "57%"}, "Tauc gap": {"bar": "missed, with an error in a change of 23%, against a bar of 9% and 39% for predicting no change", "least_change_taken_as_resolved": "26%"}, "mean bond length": {"bar": "missed, with an error in a change of 2.7% among films, against a bar of 2% and 22% for predicting no change", "least_change_taken_as_resolved": "4%"}, "mean coordination number": {"bar": "missed, with an error in a change of 13% (15% among films), against a bar of 10% and 69% for predicting no change", "least_change_taken_as_resolved": "17%"}}}, "caution": "Some of these results are doubtful; see the notes after them.", "atoms_in_the_cell": {"B": 16, "N": 32, "O": 28, "Si": 26}, "density_g_per_cm3": 2.427, "youngs_modulus_gpa": 114.241, "mean_coordination": 3.595, "mean_bond_length_angstrom": 1.612, "formation_energy_ev_per_atom": -1.737, "static_dielectric_constant": 5.489, "refractive_index": 1.73, "tauc_gap_ev": 4.67, "bulk_modulus_gpa": 79.62, "shear_modulus_gpa": 45.303, "electronic_dielectric_constant": 2.927, "hse06_gap_between_levels_at_gamma_ev": 2.907, "failures": [], "structure_from_the_learned_potential": {"cubic_cell_side_angstrom": 10.737, "positions_angstrom": {"B": [[4.26, 5.469, 8.111], [7.348, 1.501, 5.301], [9.746, 0.99, 5.019], [4.007, 5.912, 2.003], [5.373, 5.639, 5.937], [9.514, 7.947, 10.442], [1.408, 8.315, 9.758], [1.97, 9.367, 2.786], [1.535, 0.466, 1.163], [8.195, 8.808, 2.208], [1.309, 9.698, 7.635], [9.551, 5.375, 3.623], [8.777, 9.295, 4.544], [3.307, 0.967, 8.318], [8.66, 9.966, 0.203], [8.5, 1.845, 3.105]], "N": [[0.998, 10.307, 2.181], [8.852, 5.307, 4.812], [9.777, 10.357, 4.384], [6.346, 1.142, 5.997], [6.371, 6.721, 5.863], [10.473, 2.483, 8.706], [9.019, 0.329, 10.099], [8.477, 1.725, 4.55], [9.297, 6.628, 0.298], [9.293, 4.596, 2.353], [7.039, 8.262, 1.567], [2.345, 7.558, 10.545], [3.735, 5.565, 0.354], [4.087, 5.446, 6.669], [6.342, 0.049, 8.713], [7.454, 2.337, 2.192], [2.118, 1.736, 8.04], [5.655, 8.677, 3.894], [0.186, 10.466, 8.103], [2.553, 2.992, 10.371], [0.036, 8.682, 10.186], [4.868, 2.639, 0.667], [0.968, 0.738, 10.58], [5.157, 8.653, 10.201], [8.955, 9.863, 1.61], [3.762, 0.56, 9.702], [8.287, 8.766, 10.156], [2.564, 6.231, 2.416], [10.669, 1.627, 5.99], [4.04, 0.372, 7.261], [5.875, 4.58, 5.07], [10.655, 6.319, 3.094]], "O": [[0.768, 5.336, 0.542], [9.4, 3.123, 0.291], [4.701, 4.865, 2.575], [3.317, 9.43, 2.437], [8.729, 4.793, 9.103], [5.644, 9.23, 6.631], [9.743, 1.488, 2.567], [1.526, 8.424, 3.657], [7.7, 2.42, 9.159], [7.302, 4.587, 0.567], [2.73, 1.036, 1.512], [6.844, 6.248, 3.255], [7.926, 9.086, 5.583], [1.885, 9.875, 6.399], [2.477, 1.585, 5.394], [1.893, 8.822, 8.553], [4.785, 7.115, 1.764], [4.248, 6.699, 8.7], [6.789, 6.631, 9.934], [5.074, 2.501, 3.474], [1.642, 3.942, 6.49], [5.428, 0.328, 2.291], [1.892, 6.228, 5.115], [8.537, 8.443, 3.477], [3.97, 10.489, 4.638], [3.261, 4.067, 4.532], [8.613, 0.771, 7.478], [4.457, 4.32, 8.885]], "Si": [[6.053, 7.505, 2.703], [6.399, 8.382, 5.485], [3.053, 0.146, 5.863], [8.034, 5.656, 10.31], [10.605, 10.387, 9.777], [1.284, 2.157, 9.511], [5.023, 10.185, 9.565], [4.753, 4.006, 3.938], [5.735, 1.976, 2.107], [2.701, 4.964, 5.745], [4.014, 7.204, 10.213], [7.855, 0.825, 8.92], [1.475, 6.772, 3.626], [4.627, 9.946, 3.276], [1.516, 2.332, 6.439], [4.011, 3.972, 10.433], [6.812, 8.101, 10.638], [9.093, 3.234, 9.449], [10.126, 10.622, 2.674], [3.501, 1.692, 0.269], [10.18, 1.164, 7.541], [5.699, 0.062, 7.04], [10.232, 5.75, 1.52], [2.118, 6.149, 0.807], [8.31, 3.621, 1.418], [7.256, 5.637, 4.728]]}}, "structure_relaxed_by_dft": {"cubic_cell_side_angstrom": 10.718, "positions_angstrom": {"B": [[4.253, 5.464, 8.079], [7.31, 1.526, 5.337], [9.737, 0.978, 4.995], [4.014, 5.912, 2.048], [5.382, 5.613, 5.921], [9.467, 7.94, 10.419], [1.376, 8.314, 9.759], [1.98, 9.359, 2.779], [1.528, 0.485, 1.16], [8.189, 8.797, 2.196], [1.282, 9.687, 7.623], [9.54, 5.36, 3.614], [8.794, 9.266, 4.532], [3.285, 0.961, 8.321], [8.615, 9.959, 0.196], [8.476, 1.833, 3.122]], "N": [[1.003, 10.285, 2.164], [8.873, 5.299, 4.814], [9.782, 10.328, 4.361], [6.279, 1.218, 6.025], [6.394, 6.691, 5.875], [10.447, 2.494, 8.68], [8.973, 0.325, 10.06], [8.436, 1.681, 4.562], [9.262, 6.609, 0.287], [9.27, 4.587, 2.344], [7.022, 8.249, 1.566], [2.316, 7.556, 10.53], [3.744, 5.582, 0.331], [4.092, 5.417, 6.64], [6.317, 0.061, 8.699], [7.445, 2.322, 2.192], [2.117, 1.749, 8.023], [5.676, 8.651, 3.911], [0.177, 10.473, 8.083], [2.555, 3.014, 10.347], [0.005, 8.684, 10.173], [4.873, 2.642, 0.665], [0.956, 0.762, 10.564], [5.116, 8.633, 10.177], [8.937, 9.859, 1.595], [3.735, 0.58, 9.7], [8.24, 8.753, 10.14], [2.567, 6.205, 2.429], [10.657, 1.641, 5.957], [4.008, 0.277, 7.302], [5.883, 4.555, 5.053], [10.648, 6.303, 3.074]], "O": [[0.783, 5.321, 0.548], [9.38, 3.125, 0.271], [4.702, 4.836, 2.572], [3.328, 9.422, 2.434], [8.693, 4.799, 9.065], [5.665, 9.224, 6.617], [9.741, 1.501, 2.598], [1.539, 8.413, 3.652], [7.674, 2.427, 9.111], [7.276, 4.561, 0.557], [2.715, 1.071, 1.528], [6.875, 6.22, 3.257], [7.951, 9.053, 5.584], [1.846, 9.834, 6.371], [2.521, 1.559, 5.404], [1.866, 8.817, 8.547], [4.789, 7.098, 1.824], [4.193, 6.706, 8.641], [6.743, 6.608, 9.912], [5.06, 2.469, 3.467], [1.645, 3.933, 6.481], [5.435, 0.309, 2.287], [1.881, 6.213, 5.112], [8.524, 8.415, 3.464], [3.982, 10.433, 4.654], [3.254, 4.05, 4.517], [8.592, 0.785, 7.429], [4.489, 4.329, 8.864]], "Si": [[6.077, 7.479, 2.721], [6.424, 8.353, 5.496], [3.051, 0.096, 5.87], [7.996, 5.642, 10.284], [10.571, 10.394, 9.757], [1.279, 2.18, 9.49], [4.968, 10.163, 9.498], [4.753, 3.975, 3.935], [5.728, 1.961, 2.098], [2.701, 4.948, 5.73], [3.977, 7.211, 10.153], [7.825, 0.827, 8.874], [1.478, 6.765, 3.624], [4.641, 9.911, 3.283], [1.529, 2.318, 6.415], [4.025, 3.984, 10.41], [6.767, 8.084, 10.617], [9.064, 3.241, 9.407], [10.111, 10.604, 2.658], [3.493, 1.709, 0.279], [10.156, 1.186, 7.503], [5.682, 0.073, 7.028], [10.211, 5.739, 1.503], [2.133, 6.14, 0.815], [8.295, 3.604, 1.41], [7.275, 5.606, 4.736]]}}, "notes_on_the_results": {"known_limit": "Over the 6 cells of amorphous Si₆₂B₃₈ oxynitride with 54% N, 9 of the 94 B atoms have only two neighbours. The learned potential's fast quench often leaves such atoms, so boron's coordination here, and the properties that depend on it, needn't be a real glass's."}, "run_times": ["melt and quench on the learned potential PET-MAD-S 1.6 (with VASP's single points, to correct its pressure), 6 runs (97 to 102 atoms): 6,921 to 7,975 s each on 4 vCPUs (AMD EPYC).", "r²SCAN+rVV10 relaxation in VASP, 6 runs (97 to 102 atoms): 321 to 568 s each on 16 vCPUs (AMD EPYC, Intel Xeon).", "r²SCAN response to a field in VASP, 4 runs (97 to 102 atoms): 388 to 1,581 s each on 16 vCPUs (AMD EPYC, Intel Xeon).", "r²SCAN+rVV10 force constants in VASP, 4 runs (97 to 102 atoms): 354 to 628 s each on 16 vCPUs (AMD EPYC, Intel Xeon).", "r²SCAN+rVV10 elastic constants in VASP, 6 runs (97 to 102 atoms): 450 to 1,198 s each on 16 vCPUs (AMD EPYC, Intel Xeon).", "HSE06 levels in VASP, 4 runs (97 to 102 atoms): 54 to 188 s each on 16 vCPUs (AMD EPYC, Intel Xeon).", "r²SCAN optical spectrum in VASP, 4 runs (97 to 102 atoms): 356 to 721 s each on 16 vCPUs (AMD EPYC)."]}